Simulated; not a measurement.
{"formula": "V2MoB6", "space_group": "P6/mmm", "property": "Bader charges", "method": {"name": "r²SCAN, with Bader's analysis of the density", "program": "our DFT code", "known_error": "In our tests on over 100 crystals, our DFT code's and VASP's mean charges of an element differed by 0.01 e in the median, and by about 0.3 e at most, in perchlorates, where our DFT code's match a calculation with all the electrons."}, "notes": ["A Bader charge is not an oxidation state: in a salt it's usually smaller, and in an alloy it also counts how the atoms share the space.", "Our own script averages the atoms' charges, and gives any maximum of the density on a bond between two like atoms of a non-metal or metalloid to those atoms.", "Electrons between the atoms, as in an electride, count as an atom's unless the density has a maximum there."], "values": {"mean_charges_e": {"V": 1.31, "Mo": 1.02, "B": -0.6}, "mean_basin_volumes_Å3": {"V": 8.1, "Mo": 11.3, "B": 7.6}}, "structure": {"cell": {"a": 5.231, "c": 3.075}, "sites": [["V", "2c", "1/3", "2/3", 0], ["Mo", "1a", 0, 0, 0], ["B", "6k", 0.3374, 0, 0.5]], "relaxed_in": "r²SCAN", "starting_structure": "a calculated one from the Alexandria database"}, "ground_state": {"method": "r²SCAN", "program": "our DFT code", "energy_above_hull_meV_per_atom": 64, "magnetic_order": "none"}, "run_times": {"this_property": ["Our DFT code, r²SCAN single point with Bader charges (9 atoms, 1,600 k-points): 17 s on 4 vCPUs (AMD EPYC)."]}}